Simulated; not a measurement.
{"formula": "La2Rh4ZnGa3", "space_group": "P-4m2", "property": "relaxed structure and formation energy", "method": {"name": "r²SCAN", "program": "dft", "known_error": "On alloys and other crystals with few anions or none in our tests, it missed measured formation enthalpies by 0.05 eV per atom and volumes by 1.5% on average. Its competing phases and elements may have used any of our builds. Put on one zero, their energies agreed within 0.13 meV per atom in nine of ten, but about one magnetic run in fifty ended in another state."}, "notes": ["A learned potential took the relaxation's first steps, and DFT finished it. No distortion of lower symmetry was looked for, except any that an order of spins or orbitals brings, so the crystal may be unstable against one.", "The hull is built from a list of measured and predicted phases of these elements, in the same method. Most of those were relaxed by a learned potential and then loosely by DFT, which in a few left the potential's cell as it was.", "In our tests the cohesive energies of 22 transition metals missed by 0.4 eV per atom on average, and a compound carries its elements' errors in proportion.", "The states at the Fermi level are averaged over about 0.1 eV.", "A label such as Rh1 counts that element's sites, in the structure's order.", "The formation energy is relative to double hcp La, fcc Rh, hcp Zn and α-Ga.", "Our list of phases has no other structure of this formula, so none was compared."], "structure": {"cell": {"a": 4.318, "c": 10.054}, "sites": [["La", "2g", 0, 0.5, 0.2408], ["Rh", "1a", 0, 0, 0], ["Rh", "1b", 0.5, 0.5, 0], ["Rh", "2g", 0, 0.5, 0.6287], ["Zn", "1c", 0.5, 0.5, 0.5], ["Ga", "1d", 0, 0, 0.5], ["Ga", "2g", 0, 0.5, 0.8775]], "relaxed_in": "r²SCAN", "before_relaxation": {"source": "a calculated one from the Alexandria database", "space_group": "P-4m2", "cell": {"a": 4.337, "c": 10.17}, "sites": [["La", "2g", 0, 0.5, 0.2414], ["Rh", "1a", 0, 0, 0], ["Rh", "1b", 0.5, 0.5, 0], ["Rh", "2g", 0, 0.5, 0.6315], ["Zn", "1c", 0.5, 0.5, 0.5], ["Ga", "1d", 0, 0, 0.5], ["Ga", "2g", 0, 0.5, 0.8773]]}}, "values": {"formation_energy_eV_per_atom": -0.834, "energy_above_hull_meV_per_atom": 11, "cohesive_energy_eV_per_atom": 4.8, "band_gap_eV": 0.0, "states_at_fermi_level_per_eV_per_atom": 0.45, "unenhanced_sommerfeld_coefficient_mJ_per_K2_per_mol_of_atoms": 1.05, "density_g_per_cm3": 8.54, "volume_Å3_per_atom": 18.74, "magnetic_order": "none", "dimensions_of_bonding": 3, "is_polar": false, "nearest_neighbours_Å": {"Rh–Ga": 2.49, "Rh–Zn": 2.52, "La–Rh": 3.24}, "neighbours": {"La": "8 Rh (4 at 3.24 and 4 at 3.32 Å), 6 Ga (4 at 3.28 and 2 at 3.38 Å) and 2 Zn at 3.38 Å", "Rh1 and Rh2": "4 Ga at 2.49 Å, 4 Rh at 3.05 Å and 4 La at 3.24 Å [distorted cuboctahedron]", "Rh3": "3 Ga (1 at 2.50 and 2 at 2.52 Å), 2 Zn at 2.52 Å and 4 La at 3.32 Å", "Zn": "4 Rh at 2.52 Å, 4 Ga at 3.05 Å and 4 La at 3.38 Å", "Ga1": "4 Rh at 2.52 Å, 4 Zn at 3.05 Å and 4 La at 3.38 Å", "Ga2": "5 Rh (4 at 2.49 and 1 at 2.50 Å) and 4 La at 3.28 Å"}, "shortest_distances_of_other_pairs_Å": {"Ga–Ga": 3.92}, "lowest_mixture_of_other_formulas": [{"formula": "LaRh2Ga2", "space_group": "I4/mmm", "share_of_atoms": 0.667, "formation_energy_eV_per_atom": -0.9, "structure_is_from": "OQMD"}, {"formula": "LaRh2Zn3", "space_group": "P6/mmm", "share_of_atoms": 0.2, "formation_energy_eV_per_atom": -0.65, "structure_is_from": "our own calculations"}, {"formula": "La2Rh3Ga", "space_group": "R-3m", "share_of_atoms": 0.067, "formation_energy_eV_per_atom": -0.864, "structure_is_from": "Alexandria"}, {"formula": "LaRh3Ga2", "space_group": "P6/mmm", "share_of_atoms": 0.067, "formation_energy_eV_per_atom": -0.872, "structure_is_from": "the Materials Project"}], "energy_above_that_mixture_meV_per_atom": 11}, "notes_on_the_results": {"notes": ["No lower state came from starting with parallel or opposed spins."]}, "run_times": {"relaxation_and_ground_state": ["The learned potential PET-MAD, first guess at the structure, which DFT may not use (10 atoms): 18 s on 4 vCPUs (AMD EPYC).", "r²SCAN single point, 8 runs (10 atoms): from 10 s (196 k-points, light settings) to 25 s (192 k-points, spin-polarised, light settings) on 4 vCPUs (AMD EPYC), summing to 2.5 min.", "r²SCAN single point, 4 runs (20 atoms, spin-polarised, light settings): from 19 s (98 k-points) to 32 s (96 k-points) on 16 vCPUs (AMD EPYC), summing to 96 s.", "r²SCAN relaxation (10 atoms, 196 k-points, 5 steps): 27 s on 4 vCPUs (AMD EPYC).", "r²SCAN single point with band energies (10 atoms, 256 k-points, bands at 126 k-points): 17 s on 16 vCPUs (AMD EPYC).", "Together these used 43 vCPU-minutes."]}}